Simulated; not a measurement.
{"formula": "CuAs2Se", "space_group": "P3m1", "property": "Bader charges", "method": {"name": "r²SCAN+rVV10, with Bader's analysis of the density", "program": "our DFT code", "known_error": "In our tests on over 100 crystals, our DFT code's and VASP's mean charges of an element differed by 0.01 e in the median, and by about 0.3 e at most, in perchlorates, where our DFT code's match a calculation with all the electrons."}, "notes": ["Sites are numbered by element in the order of the structure's list, and are given only where an element's atoms differ by 0.05 e or more.", "A Bader charge is not an oxidation state: in a salt it's usually smaller, and in an alloy it also counts how the atoms share the space.", "Our own script averages the atoms' charges, and gives any maximum of the density on a bond between two like atoms of a non-metal or metalloid to those atoms.", "Electrons between the atoms, as in an electride, count as an atom's unless the density has a maximum there."], "structure": {"cell": {"a": 3.737, "c": 6.91}, "sites": [["Cu", "1a", 0, 0, 0], ["As", "1a", 0, 0, 0.3426], ["As", "1b", "1/3", "2/3", 0.5301], ["Se", "1c", "2/3", "1/3", 0.8762]], "relaxed_in": "r²SCAN+rVV10", "starting_structure": "a calculated one from the Alexandria database"}, "values": {"mean_charges_e": {"Cu": 0.41, "As": 0.06, "Se": -0.52}, "charges_of_unlike_sites_e": {"As1": -0.07, "As2": 0.19}, "mean_basin_volumes_Å3": {"Cu": 14.1, "As": 22.3, "Se": 24.9}}, "ground_state": {"method": "r²SCAN+rVV10", "program": "our DFT code", "energy_above_hull_meV_per_atom": 51, "magnetic_order": "none"}, "run_times": {"this_property": ["Our DFT code, r²SCAN+rVV10 single point with Bader charges (4 atoms, 3,087 k-points): 39 s on 4 vCPUs (AMD EPYC)."]}}